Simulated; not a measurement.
{"formula": "TaTe4", "space_group": "P4/mcc", "property": "lattice thermal conductivity", "of": {"temperature_K": 300}, "method": {"name": "harmonic phonons by finite displacements in r²SCAN+rVV10", "program": "Our DFT code for the forces and phonopy 4.13 for the interpolation, with our own scripts for the force constants and sums", "known_error": "In our tests of r²SCAN, 11 of 136 crystals with a measured structure had an imaginary mode, and in 7 crystals whose lowest mode was at 20i to 73i cm⁻¹, VASP's lay within 9 cm⁻¹ of it."}, "notes": ["The electrons are smeared by 0.15 eV, which weakens any anomaly that comes from the Fermi surface.", "In a metal an imaginary mode can depend on the functional: in our test on a compound without moments, one of about 70i cm⁻¹ in r²SCAN was a real 75 in PBEsol.", "The k-points can move a metal's low modes far: in our tests a denser mesh raised one by half in one metal, and made a large imaginary one real in another.", "The values leave out spin–orbit coupling.", "The remaining notes are on the crystal's structure and ground state.", "A real form can lie above another if it is made at high pressure or temperature. DFT can also misrank two forms, as r²SCAN puts rutile above anatase, and hcp Co above bcc."], "caution": "Some of these results are doubtful; see the notes after them.", "structure": {"cell": {"a": 6.551, "c": 6.859}, "sites": [["Ta", "2a", 0, 0, 0.25], ["Te", "8m", 0.1419, 0.3243, 0]], "relaxed_in": "r²SCAN+rVV10", "starting_structure": "a calculated one from the Materials Project"}, "values": {"conductivity_W_per_m_K": null}, "ground_state": {"method": "r²SCAN+rVV10", "program": "our DFT code", "energy_above_hull_meV_per_atom": 17, "magnetic_order": "none"}, "notes_on_the_results": {"notes": ["No conductivity was calculated, since the Boltzmann equation needs every phonon to be real.", "The imaginary modes weren't calculated again with more k-points, although too few can make one where the bands are steep.", "There are imaginary modes at 2 of the 6 wavevectors that were calculated. The lowest calculated mode is 65i cm⁻¹ at A. It has 76% of its kinetic energy on Ta and 24% on Te, and moves the atoms mostly along c. Ta moves furthest. So the crystal, as calculated, would distort at 0 K, unless zero-point motion prevents it. Heat can make such a structure stable, which harmonic phonons can't show.", "The remaining notes are on the crystal's structure and ground state.", "The crystal lies 17 meV per atom above another structure of this formula, one from the Materials Project in space group P4/ncc."]}, "run_times": {"this_property": ["Our DFT code, r²SCAN+rVV10 single point (10 atoms, 256 k-points): 27 s on 4 vCPUs (AMD EPYC).", "Our DFT code, r²SCAN+rVV10 single point, 22 runs: from 21 s (10 atoms, 256 k-points) to 71 s (20 atoms, 128 k-points) on 16 vCPUs (AMD EPYC), summing to 20 min.", "phonopy, phonon spectrum and thermal properties from given force constants (10 atoms): 2 s on 4 vCPUs (AMD EPYC).", "phonopy, phonon density of states from given force constants (10 atoms): 2 s on 4 vCPUs (AMD EPYC).", "Together these used 5.4 vCPU-hours."]}}